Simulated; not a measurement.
{"property": "core-level binding energies and their shifts (XPS)", "surface": "Pt(111), with a quarter layer of O in fcc hollows (2×2)", "species": "The face's own top atoms, with nothing added.", "structure_from": "r²SCAN+rVV10 in our DFT code relaxed it.", "series": ["Core levels of metals with adsorbed O, changing the metal, with its usual cover of O"], "slab": "The slab was cut from the bulk crystal, with 4 atomic layers. The lowest 2 are held at the bulk's places. Here its cell has 64 Pt and 4 O in all, on 1.07 nm².", "definition": "A binding energy is the energy that takes one electron out of that atom's core shell, with the other electrons relaxed and the nuclei held, as in the main line of an X-ray photoelectron spectrum (XPS). It counts from the Fermi level. For a shift from a gas, the clean face's work function is added. A shift is this line less the other, so that a positive one is a higher binding energy. Its initial-state part is the change in the depth of the shell's Kohn–Sham level without a hole, and its final-state part is the rest, which is negative where the hole is better screened. Satellites, multiplets and vibrations are left out.", "method": "Plane-wave PAW DFT in VASP 6.6.1, in r²SCAN, RPBE and PBEsol, all on that one structure, with a cutoff of 450 eV, real-space projectors, Gaussian smearing of 0.15 eV, a Γ-centred 3×3 mesh, and the Coulomb kernel cut off across the vacuum. The PAW files are Pt and O. Each energy is the difference of two self-consistent total energies, with and without the hole (ΔSCF). The hole is spherical and has no spin, and the rest of the core is frozen. The runs have no spin. The electron goes to the Fermi level. Our own classical correction, for a charge and its mirror image with the calculated dipole, takes out the repulsion of the hole's periodic images. Charges are Bader's, from critic2, and count the hole's own. They're only a rough guide to a shift, since a hole makes its atom's basin swell, and the border between two atoms of one element moves easily. A bond here is a distance within about 0.4 Å of the sum of two covalent radii.", "scale": "The calculation gives only differences, so each functional is made to match one measured line of each element, which no shift depends on: O 1s at 539.9 eV in H2O gas (as given by Ozaki et al., 2016); Pt 4f7/2 at 71.07 eV from the Fermi level in platinum (as given by NIST Technical Note 1289).", "known_errors": "Our lab check was on faces of metals, clean and with atoms or small molecules. r²SCAN missed 19 measured shifts of the substrate's own top atoms by 0.07 eV on average, or 20% of their mean size (RPBE by 0.06 eV and PBEsol by 0.06 eV), and by 0.1 at most, and had the right sign in 15 of the 15 of 0.2 eV or more. It missed 34 binding energies by 0.20 eV on average, or 0.05% (RPBE by 0.26 eV and PBEsol by 0.27 eV), and by 0.7 at most. In a change of those from one species or surface to another it missed by 0.29 eV, or 23% of the changes' mean size. That met our own marks. On the molecules by which we chose the PAW files, r²SCAN's shifts differed on average from those of all-electron PySCF, whose whole core relaxes, by 0.03 eV for O (2%; 8 molecules; 0.05 eV in the final-state part alone) and 0.03 eV for Pt (2%; 3 molecules; 0.05 eV in the final-state part alone). In tests on Al, Cu or Ru, a line moved by 0.02 eV on average and 0.07 at most with the holes twice as far apart, at the same coverage (6 holes, in PBEsol); by 0.01 eV on average and 0.02 at most with a finer k-mesh (6 holes, in PBEsol); by 0.04 eV on average and 0.14 at most with a cutoff of 600 eV and exact projectors (6 holes, in r²SCAN). At the top of a tall species the holes' distance moved one by 0.11 eV. No thicker slab of a metal was tested. A line also depends on its structure: bonds 0.02 Å shorter moved one molecule's Hf 4f by 0.22 eV.", "substrate": {"about": "Its own lines are of a hole in a supercell of 64 atoms of the bulk crystal, at the slab's calculated lattice. The scales' crystals have lattices of their own, so even a pure metal's line can differ a little from the one that sets its scale.", "binding_energy_eV": {"Pt 4f7/2": {"r²SCAN": 71.06, "RPBE": 71.06, "PBEsol": 71.06}}, "clean_face's_work_function_eV": {"r²SCAN": 5.87, "RPBE": 5.56, "PBEsol": 5.85}}, "lines": [{"line": "O 1s", "atom": "O1", "which_is": "O bonded to 3 Pt", "atoms_like_it_with_itself": 4, "bond_lengths_ang": {"Pt": [2.01, 2.01, 2.01]}, "height_over_the_clean_face's_outermost_heavy_atom_ang": 0.0, "binding_energy_eV": {"r²SCAN": 530.16, "RPBE": 530.3, "PBEsol": 530.52}, "in_r²SCAN": {"correction_for_the_hole's_images_already_included_eV": 0.0}}, {"line": "Pt 4f7/2", "atom": "Pt2", "which_is": "Pt bonded to O and 9 Pt", "atoms_like_it_with_itself": 12, "bond_lengths_ang": {"O": [2.01], "Pt": "2.67 to 2.88"}, "height_over_the_clean_face's_outermost_heavy_atom_ang": -1.1, "binding_energy_eV": {"r²SCAN": 71.41, "RPBE": 71.37, "PBEsol": 71.35}, "shifts": [{"from": "the substrate's own line", "eV": {"r²SCAN": 0.35, "RPBE": 0.3, "PBEsol": 0.29}, "initial-state_part_in_r²SCAN_eV": 0.22, "final-state_part_in_r²SCAN_eV": 0.13}], "in_r²SCAN": {"correction_for_the_hole's_images_already_included_eV": 0.0}}, {"line": "Pt 4f7/2", "atom": "Pt3", "which_is": "Pt bonded to 9 Pt", "atoms_like_it_with_itself": 4, "bond_lengths_ang": {"Pt": "2.75 to 2.78"}, "height_over_the_clean_face's_outermost_heavy_atom_ang": -1.3, "binding_energy_eV": {"r²SCAN": 70.64, "RPBE": 70.62, "PBEsol": 70.62}, "shifts": [{"from": "the substrate's own line", "eV": {"r²SCAN": -0.42, "RPBE": -0.45, "PBEsol": -0.44}, "initial-state_part_in_r²SCAN_eV": -0.59, "final-state_part_in_r²SCAN_eV": 0.17}], "in_r²SCAN": {"correction_for_the_hole's_images_already_included_eV": 0.0}}, {"line": "Pt 4f7/2", "atom": "Pt4", "which_is": "Pt bonded to 12 Pt", "atoms_like_it_with_itself": 16, "bond_lengths_ang": {"Pt": "2.75 to 2.87"}, "height_over_the_clean_face's_outermost_heavy_atom_ang": -3.5, "binding_energy_eV": {"r²SCAN": 70.99, "RPBE": 70.99, "PBEsol": 71.0}, "shifts": [{"from": "the substrate's own line", "eV": {"r²SCAN": -0.07, "RPBE": -0.07, "PBEsol": -0.06}, "initial-state_part_in_r²SCAN_eV": -0.04, "final-state_part_in_r²SCAN_eV": -0.03}], "in_r²SCAN": {"range_of_the_like_atoms'_initial-state_shifts_from_this_one_eV": [0.0, 0.21], "correction_for_the_hole's_images_already_included_eV": 0.0}}], "agreement_of_the_functionals": {"shifts_whose_sign_they_agree_on": 2, "shifts_whose_sign_they_disagree_on": 0, "other_shifts_within_0.1_eV_of_zero_in_one_or_more": 1, "their_mean_span": "0.03 eV, or 11% of the shifts' mean size"}, "structure": {"about": "In Å, with z along the outward normal. The atoms with lines are numbered, and the slab's nearest atoms follow.", "cell_ang": [[11.102, 0.0, 0.0], [-5.551, 9.615, 0.0], [0.0, 0.0, 18.0]], "atoms": ["O1 0.00 0.00 0.00", "Pt2 -2.78 3.14 -1.13", "Pt3 -5.55 3.21 -1.27", "Pt4 -8.33 6.40 -3.49", "Pt -1.44 0.83 -1.13", "Pt 0.00 -1.66 -1.13", "Pt 1.44 0.83 -1.13", "O -2.78 4.81 0.00", "Pt -4.11 0.83 -1.13", "Pt -2.78 1.60 -3.38", "Pt -8.33 4.80 -5.73", "Pt -9.72 7.21 -5.73", "Pt -6.94 7.21 -5.73", "Pt -5.55 1.60 -3.49", "Pt -6.95 4.01 -3.49", "Pt -4.16 4.01 -3.49", "Pt -8.33 8.01 -1.27", "Pt -9.71 4.01 -3.49", "Pt -11.10 6.41 -3.38", "Pt -5.55 6.41 -3.38", "Pt -6.99 0.83 -1.13", "Pt -8.33 3.14 -1.13", "Pt -6.89 5.64 -1.13", "Pt -4.22 5.64 -1.13", "Pt 0.00 3.20 -1.27", "Pt -9.72 8.81 -3.49", "Pt -6.93 8.81 -3.49", "Pt -1.39 4.01 -3.49"]}, "run_times": ["the ground state of a slab in VASP, in PBEsol and then RPBE and then r²SCAN (68 atoms): 2,755 s on 16 vCPUs (AMD EPYC).", "a core hole of a slab in VASP, in PBEsol and then RPBE and then r²SCAN, 4 runs (68 atoms): 1,496 to 1,876 s each on 16 vCPUs (AMD EPYC).", "the ground state of a crystal in VASP, in PBEsol and then RPBE and then r²SCAN (64 atoms): 2,513 s on 16 vCPUs (Intel Xeon).", "a core hole of a crystal in VASP, in PBEsol and then RPBE and then r²SCAN (64 atoms): 2,570 s on 16 vCPUs (AMD EPYC)."]}